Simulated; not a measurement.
{"formula": "BaPtIn2Sn", "space_group": "I4mm", "property": "relaxed structure and formation energy", "method": {"name": "r²SCAN", "program": "dft", "known_error": "On alloys and other crystals with few anions or none in our tests, it missed measured formation enthalpies by 0.05 eV per atom and volumes by 1.5% on average. Its competing phases and elements may have used one too. Put on one zero, their energies agreed within 0.13 meV per atom in nine of ten, but about one magnetic run in fifty ended in another state."}, "notes": ["A learned potential took the relaxation's first steps, and DFT finished it. No distortion of lower symmetry was looked for, except any that an order of spins or orbitals brings, so the crystal may be unstable against one.", "The values with spin–orbit coupling rest on a further run, with no atom moved. All the others leave it out.", "The hull is built from a list of measured and predicted phases of these elements, in the same method. Most of those were relaxed by a learned potential and then loosely by DFT, which in a few left the potential's cell as it was.", "In our tests the cohesive energies of 22 transition metals missed by 0.4 eV per atom on average, and a compound carries its elements' errors in proportion.", "The states at the Fermi level are averaged over about 0.1 eV.", "The formation energy is relative to bcc Ba, fcc Pt, tetragonal In and grey Sn.", "Our list of phases has no other structure of this formula, so none was compared.", "r²SCAN puts grey tin, the reference for Sn, about 0.1 eV per atom too far below white tin, the metal (against the real difference in Mehl et al., arXiv:2010.07168). So a metal's formation energy can be about 0.1 eV too high for each Sn atom, as our fit to measured intermetallics also finds, with a wide scatter. That changes its energy above the hull only where elemental Sn is a competing phase."], "structure": {"cell": {"a": 4.816, "c": 11.679}, "sites": [["Ba", "2a", 0, 0, 0], ["Pt", "2a", 0, 0, 0.3631], ["In", "4b", 0, 0.5, 0.2563], ["Sn", "2a", 0, 0, 0.5898]], "relaxed_in": "r²SCAN", "before_relaxation": {"source": "a guess, made by putting other elements into another crystal's structure, and relaxing or resizing it with learned potentials", "space_group": "I4mm", "cell": {"a": 4.864, "c": 11.43}, "sites": [["Ba", "2a", 0, 0, 0], ["Pt", "2a", 0, 0, 0.3647], ["In", "4b", 0, 0.5, 0.2592], ["Sn", "2a", 0, 0, 0.5945]]}}, "values": {"formation_energy_eV_per_atom": -0.737, "energy_above_hull_meV_per_atom": 0, "cohesive_energy_eV_per_atom": 3.89, "band_gap_eV": 0.0, "states_at_fermi_level_per_eV_per_atom": 0.42, "unenhanced_sommerfeld_coefficient_mJ_per_K2_per_mol_of_atoms": 1.0, "density_g_per_cm3": 8.35, "volume_Å3_per_atom": 27.09, "magnetic_order": "none", "formation_energy_with_spin_orbit_eV_per_atom": -0.727, "band_gap_with_spin_orbit_eV": 0.0, "states_at_fermi_level_with_spin_orbit_per_eV_per_atom": 0.43, "dimensions_of_bonding": 3, "is_polar": true, "nearest_neighbours_Å": {"Pt–Sn": 2.65, "Pt–In": 2.71, "Ba–Sn": 3.56}, "neighbours": {"Ba": "4 Sn at 3.56 Å, 8 In (4 at 3.73 and 4 at 3.84 Å) and 4 Pt at 3.76 Å", "Pt": "1 Sn at 2.65 Å, 4 In at 2.71 Å and 4 Ba at 3.76 Å", "In": "2 Pt at 2.71 Å (125° apart), 2 Sn at 3.10 Å, 4 In at 3.41 Å and 4 Ba (2 at 3.73 and 2 at 3.84 Å) [distorted cuboctahedron]", "Sn": "1 Pt at 2.65 Å, 4 In at 3.10 Å and 4 Ba at 3.56 Å"}, "lowest_mixture_of_other_formulas": [{"formula": "BaPtIn3", "space_group": "P4/nmm", "share_of_atoms": 0.5, "formation_energy_eV_per_atom": -0.699, "structure_is_by_analogy": true}, {"formula": "BaPtInSn2", "space_group": "Imm2", "share_of_atoms": 0.5, "formation_energy_eV_per_atom": -0.733, "structure_is_by_analogy": true}], "energy_above_that_mixture_meV_per_atom": -21}, "notes_on_the_results": {"notes": ["The relaxed crystal is itself among the listed phases, one built by analogy with a form of BaPdIn₂Sn.", "No moments survive from a start with parallel spins."]}, "run_times": {"relaxation_and_ground_state": ["The learned potential PET-MAD, first guess at the structure, which DFT may not use (5 atoms): 15 s on 4 vCPUs (AMD EPYC).", "r²SCAN single point, 4 runs (5 atoms): from 7 s (243 k-points, light settings) to 15 s (600 k-points) on 4 vCPUs (AMD EPYC), summing to 44 s.", "r²SCAN relaxation, 2 runs (5 atoms, 5 steps): 24 s (288 k-points) and 24 s (600 k-points) on 4 vCPUs (AMD EPYC).", "r²SCAN single point with band energies (5 atoms, 400 k-points, bands at 153 k-points): 29 s on 4 vCPUs (AMD EPYC).", "r²SCAN single point with density of states (5 atoms, 147 k-points, 1,176-point k-mesh for the density of states): 17 s on 4 vCPUs (AMD EPYC).", "r²SCAN+SOC single point with density of states (5 atoms, 147 k-points, 1,176-point k-mesh for the density of states): 22 s on 16 vCPUs (AMD EPYC).", "Together these used 16 vCPU-minutes."]}}